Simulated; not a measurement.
{"formula": "GdB12", "space_group": "Fm-3m", "property": "magnetic ground state among collinear orders", "method": {"name": "r²SCAN", "program": "dft", "known_error": "On compounds whose moments are Gd's in our tests, it told rightly whether a magnet has a net moment or is an antiferromagnet in 74 of 88, and gave a net moment to 14 of the 68 antiferromagnets. Its competing phases and elements may have used one too. Put on one zero, their energies agreed within 0.13 meV per atom in nine of ten, but about one magnetic run in fifty ended in another state."}, "notes": ["The moments are spins alone, and a site's is that within a sphere whose radius is about 0.4 of its atom's shortest bond.", "r²SCAN can choose the wrong magnetic order in a metal."], "caution": "Some of these results are doubtful; see the notes after them.", "values": {"magnetic_order": "antiferromagnetic", "kind_of_order_is_decided_in_this_method": true, "net_moment_μB_per_formula_unit": 0.0, "site_moments_μB": {"Gd": [6.96, -6.96]}, "list_of_orders": [{"order": "the ground state's order (spins opposed in half of the Gd–Gd pairs at 5.31 Å)", "energy_meV_per_magnetic_atom": -27}, {"order": "spins opposed in 2/3 of the Gd–Gd pairs at 5.31 Å", "energy_meV_per_magnetic_atom": -9.5}, {"order": "parallel spins", "energy_meV_per_magnetic_atom": 0}]}, "structure": {"cell": {"a": 7.509}, "sites": [["Gd", "4a", 0, 0, 0], ["B", "48i", 0.5, 0.1688, 0.1688]], "relaxed_in": "r²SCAN", "starting_structure": "a calculated one from the Materials Project"}, "ground_state": {"method": "r²SCAN", "program": "dft", "energy_above_hull_meV_per_atom": 14}, "notes_on_the_results": {"notes": ["By their coarse meshes of k-points, the list's energies can be several meV off.", "Spins are opposed in half of the Gd–Gd pairs at 5.31 Å and in all at 7.51 Å. The spins form alternating (111) layers, 4.3 Å apart.", "This is the lowest state found from three collinear starts. The list's distances and energies, per Gd, are from rougher runs with fewer k-points, on the structure relaxed from parallel spins. With the full k-points, and relaxed only where that promised a gain, this state lies 5.7 meV per Gd below parallel spins. Relaxing this order promised next to no gain, so its structure is the one to which the parallel start relaxed.", "The list's differences are far larger than the final runs', so its states probably have other fillings of the orbitals, and those differences aren't couplings of the spins."]}}